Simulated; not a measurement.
{"series": "Loss of NH2 from Zr(NH2)ₙCl₄₋ₙ as a radical, in the gas", "what_changes": "the number of NH2 ligands, n", "about": "These values are gathered from the members' own records, and the series may have further members that aren't given here. A pair of members is compared in the methods that have both. The methods disagree on it if two put it in opposite orders, each by more than any stated margin, and it's otherwise too close to tell if one is within that margin. Signs are counted likewise. A percentage is null where the mean size is within the margin. Agreement between methods doesn't show that they're right.", "quantities": [{"quantity": "the reaction's enthalpy at 298 K, in kJ/mol", "methods_and_checks": ["Single points, in Gaussian bases, on PBE0-D3(BJ) structures, with shared vibrational and spin–orbit terms. CCSD(T) is in a triple-zeta basis, with MP2's correction to quadruple zeta. A member may never have been made. The check that follows covers only the members that are marked as within it. On 30 measured transition metals' bond enthalpies (nearly all to F, Cl or methyl, and none of them to Zr or Hf), ωB97M-V is off by a mean of 18 kJ/mol (4.8%), and passes the marks that were set beforehand."], "members": [{"member": "ZrCl3(NH2)", "ωB97M-V": 414.5, "PBE0-D3(BJ)": 407.2, "r²SCAN-D4": 403.1, "ωB97M(2)": 416.4, "CCSD(T)": 412.9}, {"member": "ZrCl2(NH2)2", "ωB97M-V": 413.5, "PBE0-D3(BJ)": 403.8, "r²SCAN-D4": 398.1, "ωB97M(2)": 414.4, "CCSD(T)": 411.0}, {"member": "ZrCl(NH2)3", "ωB97M-V": 418.0, "PBE0-D3(BJ)": 404.8, "r²SCAN-D4": 398.4, "ωB97M(2)": 418.2, "CCSD(T)": 414.6}, {"member": "Zr(NH2)4", "ωB97M-V": 416.2, "PBE0-D3(BJ)": 398.9, "r²SCAN-D4": 391.5, "ωB97M(2)": 414.9, "CCSD(T)": 411.1}], "agreement": {"margin": 4.0, "all methods": {"on_each_member's_sign": {"agree": 4, "disagree": 0}, "on_each_pair's_order": {"agree": 0, "disagree": 0, "too_close_to_tell": 6}}, "PBE0-D3(BJ) against ωB97M-V": {"on_each_member's_sign": {"agree": 4, "disagree": 0}, "on_each_pair's_order": {"agree": 0, "disagree": 0, "too_close_to_tell": 6}, "mean_difference": -11.9, "mean_absolute_difference_as_percent_of_the_mean_size": 2.9, "mean_absolute_difference_in_changes_between_members_as_percent_of_their_mean_size": null}, "r²SCAN-D4 against ωB97M-V": {"on_each_member's_sign": {"agree": 4, "disagree": 0}, "on_each_pair's_order": {"agree": 0, "disagree": 0, "too_close_to_tell": 6}, "mean_difference": -17.8, "mean_absolute_difference_as_percent_of_the_mean_size": 4.3, "mean_absolute_difference_in_changes_between_members_as_percent_of_their_mean_size": null}, "ωB97M(2) against ωB97M-V": {"on_each_member's_sign": {"agree": 4, "disagree": 0}, "on_each_pair's_order": {"agree": 0, "disagree": 0, "too_close_to_tell": 6}, "mean_difference": 0.425, "mean_absolute_difference_as_percent_of_the_mean_size": 0.3, "mean_absolute_difference_in_changes_between_members_as_percent_of_their_mean_size": null}, "CCSD(T) against ωB97M-V": {"on_each_member's_sign": {"agree": 4, "disagree": 0}, "on_each_pair's_order": {"agree": 0, "disagree": 0, "too_close_to_tell": 6}, "mean_difference": -3.15, "mean_absolute_difference_as_percent_of_the_mean_size": 0.8, "mean_absolute_difference_in_changes_between_members_as_percent_of_their_mean_size": null}}}, {"quantity": "the length of the bond that breaks, in Å", "methods_and_checks": ["Relaxed in PBE0-D3(BJ), in the DFT code. On 33 measured gas-phase bond lengths, PBE0-D3(BJ) is off by a mean of 0.009 Å (0.5%), and passes the marks that were set beforehand."], "members": [{"member": "ZrCl3(NH2)", "PBE0-D3(BJ)": 1.989}, {"member": "ZrCl2(NH2)2", "PBE0-D3(BJ)": 2.008}, {"member": "ZrCl(NH2)3", "PBE0-D3(BJ)": 2.025}, {"member": "Zr(NH2)4", "PBE0-D3(BJ)": 2.047}]}]}